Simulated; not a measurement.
{"formula": "C11H15CrN2O10", "space_group": "C2/c", "property": "Bader charges", "method": {"name": "r²SCAN+rVV10, with Bader's analysis of the density", "program": "our DFT code", "known_error": "In our tests on over 100 crystals, our DFT code's and VASP's mean charges of an element differed by 0.01 e in the median, and by about 0.3 e at most, in perchlorates, where our DFT code's match a calculation with all the electrons."}, "notes": ["Sites are numbered by element in the order of the structure's list, and are given only where an element's atoms differ by 0.05 e or more.", "A Bader charge is not an oxidation state: in a salt it's usually smaller, and in an alloy it also counts how the atoms share the space.", "Our own script averages the atoms' charges, and gives any maximum of the density on a bond between two like atoms of a non-metal or metalloid to those atoms.", "The remaining notes are on the crystal's structure and ground state.", "Without a U, the gap in r²SCAN+rVV10 of a compound with moments on an open d shell can be several times too narrow.", "r²SCAN+rVV10 can choose the wrong magnetic order, or give one to a crystal that really has none."], "caution": "The crystal's structure or ground state is in some doubt; see the notes after the results.", "structure": {"cell": {"a": 11.419, "b": 20.427, "c": 7.003, "beta": 120.97}, "sites": [["N", "4e", 0, 0.0451, 0.25], ["N", "4e", 0, 0.8441, 0.25], ["H", "4e", 0, 0.0951, 0.25], ["H", "8f", 0.1014, 0.3904, 0.6494], ["H", "8f", 0.0944, 0.2434, 0.7553], ["H", "8f", 0.1518, 0.1749, 0.671], ["H", "8f", 0.1964, 0.042, 0.3058], ["H", "8f", 0.2064, 0.3399, 0.6441], ["H", "8f", 0.2076, 0.0773, 0.8118], ["H", "8f", 0.2055, 0.1853, 0.9548], ["Cr", "4e", 0, 0.3498, 0.25], ["C", "4e", 0, 0.9097, 0.25], ["C", "8f", 0.0656, 0.4795, 0.2435], ["C", "8f", 0.0708, 0.2202, 0.2591], ["C", "8f", 0.1115, 0.0127, 0.2828], ["C", "8f", 0.1155, 0.054, 0.7851], ["C", "8f", 0.1193, 0.1916, 0.7846], ["O", "8f", 0.1076, 0.3484, 0.585], ["O", "8f", 0.1112, 0.4217, 0.2452], ["O", "8f", 0.117, 0.277, 0.2594], ["O", "8f", 0.1181, 0.4694, 0.7321], ["O", "8f", 0.1276, 0.1675, 0.2714]], "relaxed_in": "r²SCAN+rVV10", "starting_structure": "a measured one from the Crystallography Open Database"}, "values": {"mean_charges_e": {"N": -1.33, "H": 0.27, "Cr": 1.91, "C": 0.83, "O": -1.24}, "charges_of_unlike_sites_e": {"N1": -1.39, "N2": -1.28, "H1": 0.52, "H2": 0.66, "H3": 0.07, "H4": 0.06, "H5": 0.14, "H6": 0.65, "H7": 0.13, "H8": 0.04, "C1": 0.54, "C2": 1.74, "C3": 1.74, "C4": 0.48, "C5": 0.01, "C6": 0.34}, "mean_basin_volumes_Å3": {"N": 11.9, "H": 4.5, "Cr": 7.9, "C": 7.7, "O": 16.1}}, "ground_state": {"method": "r²SCAN+rVV10", "program": "our DFT code", "energy_above_hull_meV_per_atom": 149, "magnetic_order": "antiferromagnetic", "kind_of_order_is_decided_in_this_method": false}, "notes_on_the_results": {"notes": ["The remaining notes are on the crystal's structure and ground state.", "Its volume ends 6% smaller than in the measured structure from which it began. The calculation leaves out thermal and zero-point expansion.", "The magnetic order is undecided, since the lowest states are too close to rank with confidence.", "The gap depends on the order: in r²SCAN+rVV10 and on the same k-points, another state, with a net moment of 3.0 μB per formula unit, has a gap that is 0.05 eV narrower."]}, "run_times": {"this_property": ["Our DFT code, r²SCAN+rVV10 single point with Bader charges (78 atoms, 63 k-points, spin-polarised): 2.5 min on 16 vCPUs (Intel Xeon)."]}}